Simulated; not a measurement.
{"formula": "In3AlP4", "space_group": "P-43m", "property": "doping limits", "method": {"name": "r²SCAN supercells of the charged native defects, at one k-point, corrected for their size, and set against HSE06's band edges", "program": "VASP 6.6.1, with our DFT code for the band edges and the permittivity, and pydefect 0.10.1 for the correction", "known_error": "Where two crystals' limits differed by 0.75 eV or more, the one with the lower value had reached the higher measured carrier density in 26 of 26 p-type pairs, mostly against three oxides, and 36 of 47 n-type ones, and in wide gaps the limits can be too hopeful by 0.7 eV or more."}, "notes": ["The limits are from vacancies of In, Al and P; interstitial In, Al and P; the antisites P on Al, P on In, Al on P, In on P and In on Al. Net charges are in brackets, with any spin. With its electrons paired, each is taken at its usual charges, or, if it has none, at growing charges of both signs, up to one that is too great for it, and beyond 4 only as far as its ions' full charges lead. Unpaired electrons are tried where one of those states has a level for them. A listed state needn't be the defect's stable one anywhere in the gap, and at a high charge may include carriers that the host traps beside it. The supercell has 48 atoms, and its images lie 10.0 Å apart. There, at one mean-value k-point, away from Γ, VASP relaxed 53 defect structures with PBEsol, and then, with r²SCAN, each defect's best at each charge that it held. A relaxation stops, often at its first step in the second functional, once it is predicted to gain under 4 meV more in the first or 8 meV in the second, and that gain is counted. One that runs out of steps may have up to 50 meV left. The size correction (after Kumagai and Oba) uses a static permittivity of 11.7.", "A limit is the Fermi level at which the first of these native defects costs nothing, and says nothing of whether a dopant dissolves or is shallow.", "The remaining notes are on the crystal's structure and ground state.", "The gap in r²SCAN is typically 20 to 30% too narrow, by our tests."], "values": {"host_band_gap_eV": 2.0, "p_type_limit_above_valence_band_eV": -0.16, "n_type_limit_below_conduction_band_eV": -0.46, "growth_for_these_limits": "the best for each doping"}, "structure": {"cell": {"a": 5.793}, "sites": [["In", "3c", 0, 0.5, 0.5], ["Al", "1a", 0, 0, 0], ["P", "4e", 0.2386, 0.2386, 0.2386]], "relaxed_in": "r²SCAN", "starting_structure": "a calculated one from the Alexandria database"}, "ground_state": {"method": "r²SCAN", "program": "our DFT code", "energy_above_hull_meV_per_atom": 9, "magnetic_order": "none"}, "notes_on_the_results": {"notes": ["Aligned by the mean electrostatic potential, HSE06's valence-band top lies 0.25 eV below r²SCAN's, and its conduction-band bottom 0.06 eV above r²SCAN's, whose gap is 1.69 eV with the supercell's settings. The chemical potentials are bounded by the crystal's competing phases, calculated in our DFT code with r²SCAN at 0 K. Any lower form of its own formula is ignored. These energies put the crystal 9 meV per atom above its competing phases of other formulas, which is within the functional's error, so it is taken as level with them, which narrows the chemical potentials' range or fixes them.", "p-type limit: −0.16 eV, counted from the valence-band top into the gap, and so inside the band. Only with the Fermi level there would interstitial Al (3+), P on Al (2+) and P on In (2+) cost nothing. By HSE06's edges that is too near the edge to tell whether p-type doping is hindered. This is with chemical potentials, counted from the elements at 0 K, of −0.48 eV for In, −1.21 eV for Al and −0.28 eV for P, in equilibrium with solid AlP from the Materials Project and solid InP from the Materials Project.", "In that growth, with the Fermi level at the valence-band top, the formation energies, in the order in which the donors would pin it, are 0.49 eV for interstitial Al (3+), 0.33 eV for P on Al (2+), 0.33 eV for P on In (2+), 1.25 eV for interstitial In (3+), 1.37 eV for the P vacancy (3+), 1.96 eV for interstitial P (3+), 2.72 eV for interstitial P (4+, spin 1/2), 1.52 eV for interstitial Al (2+, spin 1/2), 1.75 eV for the P vacancy (2+, spin 1/2), 2.08 eV for interstitial In (2+, spin 1/2), 2.31 eV for interstitial P (2+, spin 1/2), 1.38 eV for P on In (+, spin 1/2), 1.41 eV for P on Al (+, spin 1/2), 1.82 eV for the P vacancy (+), 2.12 eV for interstitial P (+) and 2.81 eV for interstitial In (+). Where a defect costs more at a greater charge, by these energies it never takes that charge with the Fermi level in the gap. Interstitial Al (3+) has 4 P at 2.40 Å.", "n-type limit: −0.46 eV, counted from the conduction-band bottom into the gap, and so inside the band. Only with the Fermi level there would the Al vacancy (3−) cost nothing. This is with chemical potentials, counted from the elements at 0 K, of 0.00 eV for In, −0.74 eV for Al and −0.76 eV for P, in equilibrium with elemental In, solid AlP from the Materials Project and solid InP from the Materials Project.", "In that growth, with the Fermi level at the conduction-band bottom, the formation energies, in the order in which the acceptors would pin it, are 1.39 eV for the Al vacancy (3−), 1.65 eV for the In vacancy (3−), 1.31 eV for In on P (2−), 2.08 eV for the P vacancy (3−), 2.93 eV for the P vacancy (4−, spin 1/2), 1.91 eV for Al on P (2−), 1.94 eV for the P vacancy (2−, spin 1/2), 2.28 eV for the Al vacancy (2−, spin 1/2), 2.41 eV for the In vacancy (2−, spin 1/2), 5.91 eV for interstitial P (4−, spin 1/2), 4.70 eV for interstitial P (3−), 1.70 eV for In on P (−, spin 1/2), 1.80 eV for the P vacancy (−), 4.64 eV for interstitial P (2−, spin 1/2), 2.47 eV for Al on P (−, spin 1/2) and 3.16 eV for interstitial P (−). Where a defect costs more at a greater charge, by these energies it never takes that charge with the Fermi level in the gap. Around the Al vacancy (3−), its 4 nearest P (at first 2.39 Å away) move about 0.1 Å inwards.", "In on Al (2−) and In on Al (−) are left out, since each doesn't hold that charge here, and gives electrons to the conduction band or to distant atoms. Whether a defect holds a charge was tested only in PBEsol or r²SCAN, so a state that is left out might be held with the Fermi level between r²SCAN's band edge and HSE06's. The n-type limit lies beyond r²SCAN's own band edge, so such a state could pin the Fermi level sooner. A hole or an electron in a wide orbital that is made of a band's own states is taken to move with that band's edge from r²SCAN to HSE06. The formation energies above include that change, which is 0.25 eV for interstitial P (4+, spin 1/2) and 0.06 eV for interstitial P (4−, spin 1/2)."]}, "run_times": {"this_property": ["Our DFT code, r²SCAN single point (8 atoms, 54 k-points): 5 s on 4 vCPUs (AMD EPYC).", "Our DFT code, HSE06 single point with band energies (8 atoms, 54 k-points, bands at 1 k-point): 16 s on 16 vCPUs (AMD EPYC).", "Our DFT code, r²SCAN single point with band energies (8 atoms, 5×5×5 k-mesh, bands at 4 k-points): 6 s on 4 vCPUs (AMD EPYC).", "Our DFT code, r²SCAN DFPT Γ-point phonons, permittivity and Born charges with their ground state (8 atoms, 5×5×5 k-mesh, further k-points of its own for the field's response): 20 s on 16 vCPUs (AMD EPYC).", "pydefect, finite-size charge corrections, 85 runs: 1 to 3 s each on 4 vCPUs, summing to 3.0 min.", "Its runs, timed or not, include those on the perfect crystal, and any on an element, but not those behind its hull of competing phases."]}}